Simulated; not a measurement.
{"formula": "SrLaMg10", "space_group": "Pmmm", "property": "optical response and colour of a metal", "method": {"name": "r²SCAN", "program": "dft", "known_error": "In our tests on 21 metals, its reflectance near 633 nm missed the measured one by 4 percentage points in the median, but by 19 to 28 in copper, TiN and AuAl₂, and in an earlier test by 38 in VN."}, "notes": ["The spectrum is that of independent particles, without local fields or spin–orbit coupling. The free electrons' damping isn't calculated, but taken as 0.1 eV. The transitions between bands are smeared by 0.1 eV, and their lifetimes, which would smooth peaks and dips, are left out.", "A reflectance is a flat surface's at normal incidence, and the colour is that of its mirror reflection in daylight. They and ε are means over polarisations. The film is free-standing and has that mean ε, and the sunlight is AM1.5G. The sphere is far smaller than the wavelength, and a value for a range is a mean over photon energy. The dip is the lowest clear local minimum from 390 to 750 nm, and its place is only rough.", "r²SCAN misplaces the f levels of La, so the transitions from or to them are unreliable.", "The lowest plasmon is taken as the first energy at which ε₁ rises through zero with an ε₂ under 2, or under 5 if that zero is sharp. The strongest peak of energy loss can lie far higher. Over 8 eV ε₁ often grazes zero, so the plasmon can be many eV wide, and another zero could have counted. Its energy hasn't been tested against measurement."], "values": {"unscreened_plasma_energy_of_free_electrons_eV": 3.64, "least_unscreened_plasma_energy_over_polarisations_eV": 3.07, "polarisation_of_plasmon_and_onset": "along a", "lowest_plasmon_eV": 10.09, "interband_onset_eV": null, "reflectance_percent": {"450 nm": 71, "550 nm": 68, "633 nm": 69, "650 nm": 70}, "permittivity_at_633_nm": {"ε1": -13, "ε2": 18}, "dip_in_reflectance": {"wavelength_nm": 580, "reflectance_percent": 67}, "interband_ε2": {"0.5 eV": 68, "0.75 eV": 46, "1 eV": 41, "1.25 eV": 36, "1.5 eV": 33, "2 eV": 17, "3 eV": 7.1, "5 eV": 1.7}, "plasmonic_quality_−ε1/ε2_at_633_nm": 0.75, "colour_CIELAB": {"L*": 86, "a*": 1, "b*": -2, "C*": 3}, "sunlight_absorbed_by_an_opaque_piece_percent": 30, "daylight_through_a_10_nm_film_percent": 24, "width_of_hyperbolic_range_eV": 0.0, "absorption_of_a_small_sphere_in_water_um2_per_um3": {"400 to 700 nm": 15, "700 to 1350 nm": 3.9}, "mean_interband_ε2_from_800_to_2500_nm": 42}, "structure": {"cell": {"a": 4.981, "b": 6.132, "c": 10.634}, "sites": [["Sr", "1a", 0, 0, 0], ["La", "1g", 0, 0.5, 0.5], ["Mg", "1d", 0.5, 0, 0.5], ["Mg", "1f", 0.5, 0.5, 0], ["Mg", "2q", 0, 0, 0.3356], ["Mg", "2r", 0, 0.5, 0.1703], ["Mg", "4v", 0.5, 0.255, 0.2573]], "relaxed_in": "r²SCAN", "starting_structure": "a calculated one from the Alexandria database"}, "ground_state": {"method": "r²SCAN", "program": "dft", "energy_above_hull_meV_per_atom": 30, "magnetic_order": "none"}, "notes_on_the_results": {"notes": ["The free electrons' plasma energy is 3.64 eV (4.4 along a, 3.3 along b and 3.1 along c). The plasmon is given for light polarised along a, where the crystal conducts best. With the transitions between bands, the lowest plasmon lies at 10.09 eV, where that polarisation's ε₁ rises through zero and ε₂, with the free electrons' part, is 0.11.", "For light polarised along a, the ε₂ of the transitions between bands is already over 1 at 0.3 eV, the lowest energy that is looked at, so no onset is given. A clear window, in which it stays under 1 just above the plasmon, is looked for only where the plasmon lies under 5 eV.", "At 633 nm, depending on the polarisation, it reflects 72% along a, 66% along b and 69% along c, a contrast of 6 points.", "The absorption of a small sphere of it in water has no strong, clear peak between 0.5 and 5 eV, but rises to 304 μm² per μm³ by 5 eV. The sphere's plasmon needs ε₁ near −3.5 and a small ε₂."]}, "run_times": {"this_property": ["r²SCAN single point with independent-particle optics (12 atoms, 180 k-points, 90-point k-mesh for the optics, 168 bands, k·p interpolation between the k-points): 2.0 min on 4 vCPUs (AMD EPYC)."]}}